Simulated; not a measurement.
{"material": "amorphous HfO₂ on In₂AsP", "family": "amorphous insulators on silicon, germanium and other cubic channels", "design": {"channel": "In2AsP", "host": "Hf", "guest": null, "share": 0.1, "nitrogen": 0}, "what": "one periodic stack of amorphous HfO₂ and In₂AsP(001), with two interfaces", "formula": "Hf48In48As20O108P20", "method": "A stack is periodic, with two abrupt interfaces on In₂AsP(001), and has no native oxide, interlayer, hydrogen or fixed charge. Both of the channel's faces end in In. The insulator has just enough extra anions to take the electrons of the faces' cut bonds. The channel is an unstrained, ordered cell of eight atoms, and not a random alloy. The insulator was melted and quenched between the faces by the learned potential PET-MAD, with every mass set to 25 u, under restraints that keep the channel whole, its back bonds free of anions, the anions apart and the film unpolarised. Then r²SCAN relaxed it for up to about eight steps at one k-point, with the channel's inner planes held, and lined up the two sides by the potentials at their atoms. The insulator's edges are medians over 6 cells of the glass alone, which PET-MAD quenched and r²SCAN relaxed. They are from PBE0 with 1/ε∞ of exact exchange, in one snapshot of PET-MAD's zero-point and 300 K vibrations. The channel's edges are HSE06's at r²SCAN's lattice, with the valence edge raised as spin–orbit coupling raises r²SCAN's. The code is our DFT code, but for the channel's lattice and spin–orbit shift and the glass's ε∞, which are VASP's.", "check_against_measurements": {"summary": "This method failed its check, against internal photoemission from one group on 12 channels and photoemission from seven groups on silicon. Between channels, a change in the insulator's conduction edge over the channel's valence edge was 0.68 eV off (root mean square), where 0.5 was allowed and predicting no change gives 0.70. A change of insulator was 0.69 eV off for electrons, against 0.64, and 0.87 for holes, against 0.92. Without silica, both were about twice as far off as predicting no change. Against internal photoemission, the conduction edges of insulators other than silica lay 0.5 eV too low on silicon, on average, and 0.5 eV too high on germanium. Barriers for holes were 0.7 eV too high on average, and Al₂O₃'s and HfO₂'s on silicon 0.9 to 2.3 eV too high. Nine of the alloy channels weren't compared, SiGe among them. The channel's gap, which the barrier for electrons subtracts, is unchecked, as are the density, the permittivity and the bonds.", "properties": {}}, "caveats": ["The potential feels no long-range field, and it sets where the ions near the interface end up, and so the interface's dipole. Melting eight pairs again in r²SCAN moved their mean barriers by up to 0.7 eV, and the standard errors leave that out.", "A stack has a gap if r²SCAN gives it over 0.3 eV at its one k-point. The others are averaged in, and the mean is unsound if they are the majority.", "By our own rule, a cell is partly crystallised if its cations' strongest Bragg peak is over half a perfect crystal's. Glassy ones have 0.15 to 0.4 of it, and some lie between.", "The hybrid's gaps of these glasses can miss those of real films by about 2 eV either way. Silica's is 9.9 eV against a measured 8.9 (Afanas'ev and Stesmans, 2000)."], "this_stack": {"electron_barrier_ev": 2.845, "hole_barrier_ev": 2.645, "r2scan_gap_at_one_k_point_ev": 1.396}, "mean_of_all_stacks": {"electron_barrier_ev": 2.99, "hole_barrier_ev": 2.499, "percent_with_a_gap": 100.0}, "partly_crystallised": false, "strongest_bragg_peak_of_the_cations": 0.247, "mean_atom_of_the_channel_faces": {"bonds_to_insulator_anions": 2.312, "bonds_to_insulator_cations": 0.188, "bonds_along_the_face": 0.0, "share_with_under_four_bonds": 0.0}, "largest_force_left_ev_angstrom": 0.301, "quench_ps": 13.8, "structure_from_learned_potential": {"lattice_angstrom": [[12.012, 0.0, 0.0], [0.0, 12.012, 0.0], [0.0, 0.0, 31.541]], "sites_fractional": [["In", 0.0531, 0.0218, 0.4797], ["In", 0.2496, 0.2762, 0.4994], ["In", 0.0261, 0.5151, 0.4633], ["In", 0.24, 0.7479, 0.4793], ["In", 0.5179, 0.0228, 0.4699], ["In", 0.7435, 0.2461, 0.4747], ["In", 0.4992, 0.4931, 0.4749], ["In", 0.7331, 0.752, 0.4785], ["P", 0.1408, 0.3659, 0.4299], ["As", 0.3609, 0.1408, 0.4349], ["P", 0.1371, 0.8798, 0.4293], ["As", 0.3702, 0.6252, 0.4287], ["P", 0.6319, 0.3785, 0.4281], ["As", 0.8884, 0.1219, 0.4342], ["P", 0.6329, 0.8854, 0.4261], ["As", 0.8694, 0.6305, 0.4292], ["In", 0.008, 0.2522, 0.3824], ["In", 0.2553, 0.0086, 0.3813], ["In", 0.0049, 0.754, 0.3823], ["In", 0.2465, 0.4998, 0.3803], ["In", 0.5009, 0.2494, 0.3833], ["In", 0.7549, 0.0058, 0.3806], ["In", 0.5061, 0.752, 0.3827], ["In", 0.7486, 0.5033, 0.3802], ["P", 0.125, 0.125, 0.3332], ["As", 0.375, 0.375, 0.3332], ["P", 0.125, 0.625, 0.3332], ["As", 0.375, 0.875, 0.3332], ["P", 0.625, 0.125, 0.3332], ["As", 0.875, 0.375, 0.3332], ["P", 0.625, 0.625, 0.3332], ["As", 0.875, 0.875, 0.3332], ["In", 0.004, 0.0, 0.2856], ["In", 0.246, 0.25, 0.2856], ["In", 0.004, 0.5, 0.2856], ["In", 0.246, 0.75, 0.2856], ["In", 0.504, 0.0, 0.2856], ["In", 0.746, 0.25, 0.2856], ["In", 0.504, 0.5, 0.2856], ["In", 0.746, 0.75, 0.2856], ["P", 0.125, 0.375, 0.238], ["As", 0.375, 0.125, 0.238], ["P", 0.125, 0.875, 0.238], ["As", 0.375, 0.625, 0.238], ["P", 0.625, 0.375, 0.238], ["As", 0.875, 0.125, 0.238], ["P", 0.625, 0.875, 0.238], ["As", 0.875, 0.625, 0.238], ["In", 0.004, 0.25, 0.1904], ["In", 0.246, 0.0, 0.1904], ["In", 0.004, 0.75, 0.1904], ["In", 0.246, 0.5, 0.1904], ["In", 0.504, 0.25, 0.1904], ["In", 0.746, 0.0, 0.1904], ["In", 0.504, 0.75, 0.1904], ["In", 0.746, 0.5, 0.1904], ["P", 0.125, 0.125, 0.1428], ["As", 0.375, 0.375, 0.1428], ["P", 0.125, 0.625, 0.1428], ["As", 0.375, 0.875, 0.1428], ["P", 0.625, 0.125, 0.1428], ["As", 0.875, 0.375, 0.1428], ["P", 0.625, 0.625, 0.1428], ["As", 0.875, 0.875, 0.1428], ["In", 0.0104, 0.9922, 0.0932], ["In", 0.2381, 0.2572, 0.0984], ["In", 0.0039, 0.5017, 0.0925], ["In", 0.2478, 0.748, 0.0951], ["In", 0.5082, 0.9961, 0.0952], ["In", 0.751, 0.2441, 0.0966], ["In", 0.5055, 0.5042, 0.0956], ["In", 0.7563, 0.7392, 0.0934], ["P", 0.1297, 0.3763, 0.0454], ["As", 0.3563, 0.1179, 0.0563], ["P", 0.137, 0.8685, 0.0445], ["As", 0.3854, 0.6344, 0.0455], ["P", 0.6283, 0.3716, 0.0526], ["As", 0.8707, 0.1146, 0.0478], ["P", 0.638, 0.8719, 0.0491], ["As", 0.8754, 0.6111, 0.0367], ["In", 0.0177, 0.2255, 0.0054], ["In", 0.2623, 0.0011, 0.9954], ["In", 0.9987, 0.7628, 0.9958], ["In", 0.2732, 0.4913, 0.0009], ["In", 0.484, 0.2534, 0.0183], ["In", 0.7509, 0.9832, 0.9953], ["In", 0.4937, 0.7859, 0.0005], ["In", 0.7498, 0.4517, 0.9939], ["Hf", 0.2883, 0.5149, 0.6639], ["O", 0.477, 0.2685, 0.7398], ["O", 0.997, 0.454, 0.5256], ["Hf", 0.0813, 0.0765, 0.5784], ["O", 0.0585, 0.095, 0.786], ["O", 0.0201, 0.725, 0.6612], ["O", 0.6204, 0.6161, 0.6228], ["Hf", 0.516, 0.2269, 0.5486], ["O", 0.9311, 0.2696, 0.7812], ["O", 0.802, 0.4165, 0.9071], ["O", 0.3432, 0.2145, 0.6729], ["Hf", 0.767, 0.2566, 0.6788], ["O", 0.2736, 0.5191, 0.8185], ["O", 0.8221, 0.604, 0.6713], ["O", 0.4964, 0.7803, 0.8081], ["Hf", 0.133, 0.3257, 0.8984], ["O", 0.2714, 0.2831, 0.7839], ["O", 0.0885, 0.4263, 0.7761], ["Hf", 0.3121, 0.1861, 0.7336], ["O", 0.7742, 0.1158, 0.6445], ["Hf", 0.0691, 0.8175, 0.8661], ["Hf", 0.8603, 0.2588, 0.9166], ["O", 0.977, 0.6744, 0.8476], ["Hf", 0.1309, 0.6831, 0.7084], ["Hf", 0.3734, 0.4417, 0.568], ["O", 0.6652, 0.0033, 0.9372], ["O", 0.9687, 0.3274, 0.8712], ["O", 0.0268, 0.2885, 0.9449], ["O", 0.8975, 0.9017, 0.9776], ["O", 0.309, 0.8494, 0.7814], ["O", 0.5679, 0.3865, 0.5713], ["O", 0.7039, 0.5247, 0.7636], ["O", 0.8075, 0.6139, 0.8926], ["Hf", 0.3378, 0.6883, 0.8052], ["O", 0.1298, 0.2576, 0.7244], ["O", 0.0731, 0.9333, 0.5386], ["O", 0.9033, 0.4936, 0.8134], ["O", 0.4337, 0.1626, 0.8812], ["Hf", 0.654, 0.7682, 0.6081], ["O", 0.9034, 0.8769, 0.8789], ["O", 0.5474, 0.366, 0.9022], ["Hf", 0.0261, 0.3953, 0.7167], ["Hf", 0.3301, 0.1428, 0.6129], ["O", 0.7446, 0.0358, 0.7364], ["O", 0.9626, 0.0305, 0.7172], ["O", 0.648, 0.721, 0.7289], ["O", 0.1274, 0.5046, 0.688], ["Hf", 0.5927, 0.0693, 0.6332], ["Hf", 0.9785, 0.8833, 0.6836], ["O", 0.8053, 0.278, 0.536], ["O", 0.488, 0.1683, 0.96], ["O", 0.4675, 0.9376, 0.8665], ["Hf", 0.4373, 0.9504, 0.8006], ["O", 0.6643, 0.7572, 0.546], ["Hf", 0.6595, 0.4991, 0.8945], ["O", 0.6473, 0.9043, 0.6548], ["O", 0.5193, 0.8098, 0.9363], ["O", 0.4224, 0.0882, 0.5499], ["Hf", 0.0868, 0.582, 0.8036], ["O", 0.6444, 0.5372, 0.9531], ["O", 0.7753, 0.7167, 0.7939], ["Hf", 0.9379, 0.8453, 0.557], ["Hf", 0.5305, 0.7798, 0.8757], ["O", 0.3147, 0.0001, 0.9299], ["O", 0.1204, 0.9808, 0.8864], ["O", 0.6881, 0.8589, 0.8673], ["Hf", 0.1201, 0.5501, 0.5571], ["O", 0.385, 0.3662, 0.9822], ["Hf", 0.915, 0.6299, 0.62], ["Hf", 0.1007, 0.2542, 0.7947], ["Hf", 0.6669, 0.4604, 0.6126], ["O", 0.0326, 0.9948, 0.64], ["O", 0.2005, 0.6583, 0.7663], ["O", 0.6423, 0.3822, 0.6708], ["O", 0.6499, 0.112, 0.5759], ["O", 0.0152, 0.4894, 0.6071], ["O", 0.2456, 0.2136, 0.9246], ["O", 0.4417, 0.5704, 0.5373], ["O", 0.0691, 0.8704, 0.8079], ["O", 0.3214, 0.7849, 0.5359], ["O", 0.1549, 0.2142, 0.853], ["Hf", 0.7936, 0.3862, 0.7825], ["O", 0.7242, 0.1826, 0.8846], ["Hf", 0.1673, 0.9572, 0.7723], ["O", 0.9418, 0.255, 0.687], ["O", 0.5856, 0.6541, 0.4811], ["O", 0.4929, 0.8038, 0.5905], ["O", 0.8447, 0.8148, 0.7129], ["O", 0.3934, 0.6695, 0.87], ["O", 0.9946, 0.6313, 0.7494], ["Hf", 0.0718, 0.132, 0.6819], ["O", 0.0666, 0.8099, 0.9354], ["O", 0.4279, 0.3477, 0.5091], ["O", 0.6019, 0.168, 0.6859], ["Hf", 0.4984, 0.729, 0.5289], ["O", 0.1298, 0.6261, 0.4995], ["O", 0.0981, 0.4977, 0.8753], ["O", 0.4791, 0.3567, 0.8203], ["O", 0.2002, 0.0603, 0.7185], ["O", 0.8212, 0.2981, 0.9763], ["O", 0.44, 0.9516, 0.9918], ["O", 0.5003, 0.2138, 0.6191], ["O", 0.8286, 0.0477, 0.8216], ["O", 0.7387, 0.2447, 0.7476], ["O", 0.6984, 0.374, 0.8343], ["Hf", 0.2599, 0.5704, 0.8885], ["O", 0.8943, 0.0843, 0.9181], ["O", 0.0973, 0.0689, 0.9788], ["Hf", 0.6885, 0.8808, 0.7165], ["Hf", 0.3785, 0.4191, 0.7803], ["Hf", 0.0128, 0.9766, 0.938], ["Hf", 0.5821, 0.2545, 0.8513], ["Hf", 0.483, 0.3174, 0.6762], ["O", 0.8687, 0.8327, 0.5043], ["O", 0.4219, 0.437, 0.6336], ["Hf", 0.9137, 0.3814, 0.5722], ["O", 0.6226, 0.6369, 0.8538], ["O", 0.4388, 0.0043, 0.6258], ["O", 0.9753, 0.2225, 0.5862], ["O", 0.2427, 0.0093, 0.586], ["O", 0.1311, 0.1478, 0.52], ["Hf", 0.8153, 0.1519, 0.5831], ["O", 0.8086, 0.5194, 0.5847], ["Hf", 0.608, 0.6518, 0.7848], ["O", 0.5677, 0.942, 0.7554], ["O", 0.2334, 0.5854, 0.9487], ["O", 0.225, 0.4286, 0.5338], ["O", 0.4528, 0.5816, 0.7774], ["Hf", 0.5892, 0.1211, 0.7505], ["O", 0.016, 0.6943, 0.5714], ["O", 0.832, 0.7821, 0.6066], ["O", 0.2809, 0.6661, 0.6825], ["O", 0.8721, 0.4482, 0.7269], ["Hf", 0.8801, 0.1072, 0.7681], ["O", 0.7918, 0.3234, 0.6188], ["O", 0.4864, 0.8982, 0.5137], ["Hf", 0.4882, 0.0102, 0.9337], ["O", 0.2804, 0.0311, 0.8179], ["Hf", 0.9255, 0.4992, 0.8733], ["O", 0.5985, 0.1663, 0.4968], ["Hf", 0.8095, 0.744, 0.8538], ["Hf", 0.8259, 0.6291, 0.7322], ["Hf", 0.4016, 0.2919, 0.9243], ["O", 0.1092, 0.8501, 0.7208], ["Hf", 0.3863, 0.927, 0.5667], ["O", 0.3365, 0.2714, 0.5728], ["Hf", 0.2597, 0.0853, 0.879], ["O", 0.3615, 0.4266, 0.7127], ["O", 0.2507, 0.5396, 0.6008], ["O", 0.1885, 0.6983, 0.8493], ["O", 0.1605, 0.1682, 0.629], ["Hf", 0.7726, 0.0134, 0.8795], ["O", 0.2915, 0.4068, 0.8975], ["O", 0.9017, 0.0166, 0.571], ["O", 0.4161, 0.0702, 0.7536], ["O", 0.5818, 0.1208, 0.8129]]}, "structure_after_r2scan": {"lattice_angstrom": [[12.012, 0.0, 0.0], [0.0, 12.012, 0.0], [0.0, 0.0, 31.541]], "sites_fractional": [["In", 0.0452, 0.0271, 0.4795], ["In", 0.2397, 0.283, 0.5003], ["In", 0.0196, 0.5182, 0.4635], ["In", 0.2318, 0.7531, 0.4797], ["In", 0.5108, 0.0272, 0.4694], ["In", 0.7358, 0.2517, 0.4738], ["In", 0.4909, 0.4988, 0.4752], ["In", 0.7238, 0.756, 0.4798], ["P", 0.1352, 0.3691, 0.4301], ["As", 0.355, 0.145, 0.4344], ["P", 0.131, 0.8847, 0.4291], ["As", 0.3635, 0.6302, 0.4287], ["P", 0.6255, 0.3844, 0.4276], ["As", 0.8822, 0.1255, 0.4341], ["P", 0.628, 0.8888, 0.4263], ["As", 0.8636, 0.6344, 0.4298], ["In", 0.0061, 0.2514, 0.3826], ["In", 0.255, 0.0087, 0.3816], ["In", 0.003, 0.7535, 0.3829], ["In", 0.2451, 0.4994, 0.3807], ["In", 0.4993, 0.2491, 0.3838], ["In", 0.754, 0.0057, 0.381], ["In", 0.5047, 0.7518, 0.3834], ["In", 0.7487, 0.5041, 0.3803], ["P", 0.125, 0.125, 0.3332], ["As", 0.375, 0.375, 0.3332], ["P", 0.125, 0.625, 0.3332], ["As", 0.375, 0.875, 0.3332], ["P", 0.625, 0.125, 0.3332], ["As", 0.875, 0.375, 0.3332], ["P", 0.625, 0.625, 0.3332], ["As", 0.875, 0.875, 0.3332], ["In", 0.004, 0.0, 0.2856], ["In", 0.246, 0.25, 0.2856], ["In", 0.004, 0.5, 0.2856], ["In", 0.246, 0.75, 0.2856], ["In", 0.504, 0.0, 0.2856], ["In", 0.746, 0.25, 0.2856], ["In", 0.504, 0.5, 0.2856], ["In", 0.746, 0.75, 0.2856], ["P", 0.125, 0.375, 0.238], ["As", 0.375, 0.125, 0.238], ["P", 0.125, 0.875, 0.238], ["As", 0.375, 0.625, 0.238], ["P", 0.625, 0.375, 0.238], ["As", 0.875, 0.125, 0.238], ["P", 0.625, 0.875, 0.238], ["As", 0.875, 0.625, 0.238], ["In", 0.004, 0.25, 0.1904], ["In", 0.246, 0.0, 0.1904], ["In", 0.004, 0.75, 0.1904], ["In", 0.246, 0.5, 0.1904], ["In", 0.504, 0.25, 0.1904], ["In", 0.746, 0.0, 0.1904], ["In", 0.504, 0.75, 0.1904], ["In", 0.746, 0.5, 0.1904], ["P", 0.125, 0.125, 0.1428], ["As", 0.375, 0.375, 0.1428], ["P", 0.125, 0.625, 0.1428], ["As", 0.375, 0.875, 0.1428], ["P", 0.625, 0.125, 0.1428], ["As", 0.875, 0.375, 0.1428], ["P", 0.625, 0.625, 0.1428], ["As", 0.875, 0.875, 0.1428], ["In", 0.009, 0.9928, 0.0931], ["In", 0.241, 0.2526, 0.0965], ["In", 0.0074, 0.5002, 0.0937], ["In", 0.2504, 0.7476, 0.0932], ["In", 0.5089, 0.9912, 0.0947], ["In", 0.7529, 0.2399, 0.0979], ["In", 0.5018, 0.5061, 0.0957], ["In", 0.7504, 0.744, 0.0916], ["P", 0.1251, 0.3724, 0.0452], ["As", 0.3617, 0.1121, 0.0522], ["P", 0.1337, 0.8704, 0.0429], ["As", 0.3876, 0.6329, 0.0427], ["P", 0.6249, 0.3666, 0.0566], ["As", 0.8634, 0.1081, 0.0478], ["P", 0.6207, 0.8613, 0.0417], ["As", 0.8816, 0.6143, 0.0391], ["In", 0.9948, 0.2349, 0.0046], ["In", 0.2382, 0.0164, 0.9938], ["In", 0.9938, 0.7664, 0.9937], ["In", 0.2626, 0.4939, 0.0012], ["In", 0.4838, 0.2594, 0.016], ["In", 0.7396, 0.9842, 0.9937], ["In", 0.5148, 0.7385, 0.9848], ["In", 0.7618, 0.4474, 0.0046], ["Hf", 0.2745, 0.5238, 0.6641], ["O", 0.4631, 0.2766, 0.7394], ["O", 0.9861, 0.4605, 0.5254], ["Hf", 0.0685, 0.0845, 0.5783], ["O", 0.0445, 0.1071, 0.785], ["O", 0.0049, 0.7325, 0.6613], ["O", 0.6019, 0.6237, 0.6189], ["Hf", 0.5061, 0.2331, 0.5474], ["O", 0.9223, 0.2838, 0.7766], ["O", 0.7815, 0.4243, 0.9088], ["O", 0.3326, 0.2199, 0.6722], ["Hf", 0.7536, 0.2644, 0.6774], ["O", 0.2631, 0.5268, 0.8204], ["O", 0.8002, 0.6201, 0.6689], ["O", 0.4787, 0.7888, 0.8098], ["Hf", 0.1187, 0.3355, 0.8985], ["O", 0.2575, 0.2929, 0.7839], ["O", 0.0756, 0.4371, 0.7757], ["Hf", 0.2992, 0.1963, 0.7334], ["O", 0.7609, 0.1238, 0.6432], ["Hf", 0.0479, 0.8234, 0.8648], ["Hf", 0.8456, 0.2697, 0.9161], ["O", 0.9522, 0.684, 0.8479], ["Hf", 0.1172, 0.6918, 0.7087], ["Hf", 0.3606, 0.4493, 0.5679], ["O", 0.658, 0.0176, 0.9358], ["O", 0.9521, 0.336, 0.8706], ["O", 0.0152, 0.2976, 0.9443], ["O", 0.8858, 0.9017, 0.9762], ["O", 0.2904, 0.8563, 0.7804], ["O", 0.5567, 0.3939, 0.5702], ["O", 0.6904, 0.5371, 0.7623], ["O", 0.7899, 0.6249, 0.8966], ["Hf", 0.3202, 0.6955, 0.8053], ["O", 0.1195, 0.2666, 0.7232], ["O", 0.0634, 0.94, 0.5381], ["O", 0.8897, 0.5036, 0.813], ["O", 0.4196, 0.1714, 0.8812], ["Hf", 0.6422, 0.7767, 0.608], ["O", 0.8849, 0.8877, 0.8781], ["O", 0.5352, 0.3873, 0.9033], ["Hf", 0.013, 0.4023, 0.7166], ["Hf", 0.3179, 0.1511, 0.6122], ["O", 0.7307, 0.0449, 0.7361], ["O", 0.9494, 0.0396, 0.7161], ["O", 0.6328, 0.7322, 0.7287], ["O", 0.1143, 0.5123, 0.688], ["Hf", 0.5805, 0.0779, 0.6326], ["Hf", 0.9653, 0.8921, 0.6829], ["O", 0.7951, 0.2858, 0.5347], ["O", 0.4834, 0.1789, 0.9577], ["O", 0.4547, 0.954, 0.8636], ["Hf", 0.4191, 0.9552, 0.7994], ["O", 0.6538, 0.768, 0.5456], ["Hf", 0.6386, 0.5319, 0.9095], ["O", 0.6331, 0.9133, 0.6545], ["O", 0.5407, 0.6662, 0.9258], ["O", 0.4126, 0.0946, 0.5471], ["Hf", 0.0619, 0.5923, 0.803], ["O", 0.651, 0.5355, 0.97], ["O", 0.7612, 0.7312, 0.7926], ["Hf", 0.9275, 0.8528, 0.556], ["Hf", 0.5115, 0.7853, 0.879], ["O", 0.3138, 0.0166, 0.9339], ["O", 0.111, 0.9868, 0.8879], ["O", 0.6692, 0.8719, 0.8682], ["Hf", 0.1078, 0.558, 0.5573], ["O", 0.3772, 0.3701, 0.9824], ["Hf", 0.9013, 0.6393, 0.6194], ["Hf", 0.0882, 0.2643, 0.7948], ["Hf", 0.6538, 0.4689, 0.6117], ["O", 0.0197, 0.0023, 0.6388], ["O", 0.1834, 0.662, 0.7662], ["O", 0.6286, 0.3895, 0.6694], ["O", 0.6379, 0.1191, 0.5748], ["O", 0.0023, 0.4981, 0.6069], ["O", 0.2327, 0.2241, 0.9244], ["O", 0.4278, 0.5766, 0.5362], ["O", 0.0505, 0.8823, 0.8075], ["O", 0.31, 0.7892, 0.5368], ["O", 0.1414, 0.2218, 0.8532], ["Hf", 0.7839, 0.3982, 0.7786], ["O", 0.7104, 0.193, 0.8858], ["Hf", 0.1511, 0.9669, 0.7722], ["O", 0.9296, 0.2638, 0.6854], ["O", 0.5777, 0.6582, 0.482], ["O", 0.4835, 0.8149, 0.5892], ["O", 0.829, 0.8262, 0.7113], ["O", 0.3662, 0.6894, 0.8697], ["O", 0.9765, 0.6446, 0.7489], ["Hf", 0.0595, 0.1411, 0.6817], ["O", 0.052, 0.8143, 0.9329], ["O", 0.4178, 0.3541, 0.5076], ["O", 0.5873, 0.1757, 0.6854], ["Hf", 0.4869, 0.7352, 0.5293], ["O", 0.1194, 0.6326, 0.4988], ["O", 0.0776, 0.5077, 0.8774], ["O", 0.4672, 0.3707, 0.8205], ["O", 0.1873, 0.069, 0.7183], ["O", 0.8228, 0.2981, 0.9792], ["O", 0.4846, 0.8654, 0.9382], ["O", 0.4878, 0.2212, 0.6175], ["O", 0.8154, 0.0643, 0.8205], ["O", 0.7307, 0.2538, 0.7447], ["O", 0.696, 0.3736, 0.8293], ["Hf", 0.2393, 0.5804, 0.8888], ["O", 0.8838, 0.0946, 0.9165], ["O", 0.0783, 0.0765, 0.9775], ["Hf", 0.6731, 0.8912, 0.7165], ["Hf", 0.364, 0.4299, 0.7812], ["Hf", 0.9956, 0.983, 0.9369], ["Hf", 0.5789, 0.2766, 0.8515], ["Hf", 0.4693, 0.3258, 0.676], ["O", 0.863, 0.8366, 0.5026], ["O", 0.4072, 0.4429, 0.633], ["Hf", 0.902, 0.3896, 0.5725], ["O", 0.618, 0.6554, 0.8509], ["O", 0.4264, 0.0135, 0.6236], ["O", 0.9629, 0.2299, 0.586], ["O", 0.2312, 0.0192, 0.5844], ["O", 0.1195, 0.1549, 0.5189], ["Hf", 0.803, 0.1599, 0.5819], ["O", 0.796, 0.5274, 0.5838], ["Hf", 0.5925, 0.6619, 0.785], ["O", 0.5533, 0.9527, 0.7563], ["O", 0.2181, 0.5909, 0.9498], ["O", 0.2136, 0.4375, 0.5331], ["O", 0.4368, 0.5922, 0.7766], ["Hf", 0.574, 0.1312, 0.751], ["O", 0.0045, 0.7021, 0.5709], ["O", 0.8196, 0.7908, 0.6048], ["O", 0.2664, 0.6751, 0.682], ["O", 0.8604, 0.4632, 0.7233], ["Hf", 0.8654, 0.1199, 0.7662], ["O", 0.7786, 0.3306, 0.6172], ["O", 0.4695, 0.9006, 0.5107], ["Hf", 0.4847, 0.0323, 0.9223], ["O", 0.2631, 0.0388, 0.8184], ["Hf", 0.9034, 0.5069, 0.874], ["O", 0.5901, 0.1725, 0.4953], ["Hf", 0.7835, 0.7505, 0.8539], ["Hf", 0.808, 0.6435, 0.7305], ["Hf", 0.3896, 0.304, 0.9234], ["O", 0.0952, 0.8586, 0.7204], ["Hf", 0.3736, 0.9356, 0.5656], ["O", 0.3234, 0.2777, 0.5707], ["Hf", 0.2441, 0.0939, 0.8799], ["O", 0.3488, 0.434, 0.7123], ["O", 0.238, 0.5466, 0.6006], ["O", 0.1635, 0.7031, 0.8475], ["O", 0.1483, 0.176, 0.6285], ["Hf", 0.7619, 0.0225, 0.8779], ["O", 0.277, 0.4178, 0.8982], ["O", 0.8891, 0.0251, 0.5684], ["O", 0.4016, 0.0795, 0.7543], ["O", 0.5757, 0.1454, 0.8122]]}, "definitions": "The barrier for holes is the channel's valence edge less the insulator's, and that for electrons is the insulator's conduction edge less the channel's. By our own rule, the glass's valence edge passes over one filled level for every 20 anions, which in oxides usually puts it 0.2 to 0.7 eV under the highest, and with nitrogen can put it further. Its conduction edge passes over up to as many empty levels that are spread over fewer than ten atoms.", "run_times": ["r²SCAN and HSE06 on the channel's crystal in our DFT code (8 atoms): 118 s on 16 vCPUs (AMD EPYC).", "melt, quench and vibrations of the glass with PET-MAD, 6 runs (99 atoms): 858 to 1,550 s each on 4 vCPUs (AMD EPYC, Intel Xeon).", "r²SCAN relaxation of the glass in our DFT code, 6 runs (99 atoms): 121 to 575 s each on 16 vCPUs (AMD EPYC, Intel Xeon).", "levels of the glass in our DFT code, once with HSE06 and twice with dielectric-dependent PBE0, 6 runs (99 atoms): 457 to 883 s each on 16 vCPUs (AMD EPYC, Intel Xeon).", "melt and quench of the insulator on the channel with PET-MAD, 10 runs (244 atoms): 609 to 1,620 s each on 16 vCPUs (AMD EPYC, Intel Xeon).", "r²SCAN relaxation of the stack in our DFT code, 10 runs (244 atoms): 411 to 1,576 s each on 16 vCPUs (AMD EPYC, Intel Xeon)."]}